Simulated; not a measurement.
{"formula": "Na2MgSi5O12", "space_group": "P2/c", "property": "point defect", "of": {"defect": "O vacancy", "site": ["O", "4g", 0.3168, 0.0151, 0.6243]}, "method": {"name": "DD-RSH-CAM supercell at one k-point, with the atoms held where r²SCAN left them after a search in PBEsol, and corrected for its size", "program": "VASP 6.6.1, with our DFT code for the band gap and the permittivities, and pydefect 0.10.1 for the correction", "known_error": "Seven anion vacancies' levels were 0.2 eV from measured ones on average."}, "notes": ["Only the nearest neighbours are listed, so longer bonds may be left out.", "The remaining notes are on the crystal's structure and ground state.", "The gap in r²SCAN is typically 20 to 30% too narrow, by our tests."], "caution": "Some of these results are doubtful; see the notes after them.", "structure": {"cell": {"a": 5.272, "b": 8.629, "c": 9.236, "beta": 104.62}, "sites": [["Na", "2e", 0, 0.052, 0.25], ["Na", "2f", 0.5, 0.4571, 0.25], ["Mg", "2e", 0, 0.6553, 0.25], ["Si", "2f", 0.5, 0.8469, 0.25], ["Si", "4g", 0.1989, 0.3351, 0.4628], ["Si", "4g", 0.3182, 0.1515, 0.0448], ["O", "4g", 0.0854, 0.2472, 0.0924], ["O", "4g", 0.1929, 0.4942, 0.9018], ["O", "4g", 0.2606, 0.1558, 0.8621], ["O", "4g", 0.3004, 0.307, 0.6439], ["O", "4g", 0.3168, 0.0151, 0.6243], ["O", "4g", 0.3994, 0.2336, 0.3872]], "relaxed_in": "r²SCAN", "starting_structure": "a measured one from the Crystallography Open Database"}, "values": {"host_band_gap_eV": 9.44, "stable_charges": [2, 0, -1, -2], "transition_levels": [{"charges": "+2/0", "above_valence_band_eV": 5.63, "below_conduction_band_eV": 3.81}, {"charges": "0/-1", "above_valence_band_eV": 7.93, "below_conduction_band_eV": 1.51}, {"charges": "-1/-2", "above_valence_band_eV": 8.49, "below_conduction_band_eV": 0.95}]}, "ground_state": {"method": "r²SCAN", "program": "our DFT code", "energy_above_hull_meV_per_atom": 13, "magnetic_order": "none"}, "notes_on_the_results": {"notes": ["Charges from +2 to −2 were calculated, in a supercell of 120 atoms whose images lie 10.1 Å apart. There, at one mean-value k-point, away from Γ, VASP relaxed 16 defect structures with PBEsol, and then, with r²SCAN, the best at each charge that the defect held. A relaxation stops, often at its first step in the second functional, once it is predicted to gain under 4 meV more in the first or 8 meV in the second, and that gain is counted. One that runs out of steps may have up to 50 meV left. The size correction (after Kumagai and Oba) uses a static permittivity of 6.5 to 7.7 by axis. Of three sites it is on the one that is lowest at a charge of +2, by 0.33 and 1.86 eV in PBEsol. Its other charges were started only there, and on another site its levels may differ. Of the six sites that O has, only three were calculated.", "VASP then ran DD-RSH-CAM on five of the defect's structures and on the perfect cell, with the atoms held. Those are the states that were stable in r²SCAN or might become so, and the hybrid hasn't tested any other charge. The valence-band top is the perfect cell's highest level, moved by r²SCAN's step from its k-point to the true top, and the gap of 9.4 eV is DD-RSH-CAM's by our DFT code. DD-RSH-CAM's share of exact exchange falls from 100% at short range to 37% at long range, which is the inverse of the crystal's electronic permittivity, and is half way between at 0.3 Å.", "As the Fermi level rises through the gap, the defect's charge goes from +2 to 0, then −1, then −2. (+2/0) lies 5.63 eV above the valence-band top and 3.81 eV below the conduction-band bottom. It takes more than one electron at once (negative U), and there the charge +1 lies 0.66 eV higher. (0/−1) lies 7.93 eV above the valence-band top and 1.51 eV below the conduction-band bottom. (−1/−2) lies 8.49 eV above the valence-band top and 0.95 eV below the conduction-band bottom.", "Counting from the valence-band top, the study from r²SCAN's energies, in HSE06's gap of 7.0 eV, has (+2/0) at 3.75 eV; (0/−1) at 6.17 eV; (−1/−2) at 6.61 eV. That puts (+2/0) 3.26 eV, (0/−1) 0.83 eV and (−1/−2) 0.39 eV below HSE06's conduction-band bottom.", "At a charge of +2, one Si atom nearby moves 1.2 Å away from the site, and then has 4 O at 1.60 to 1.70 Å. At a charge of 0, its 2 nearest Si (at first 1.61 to 1.77 Å away) move by up to 0.2 Å inwards. At a charge of −1, with one unpaired electron and 45% of the atoms' spin on one Si, its 2 nearest Si (at first 1.61 to 1.77 Å away) move by up to 0.2 Å inwards. At a charge of −2, its 2 nearest Si (at first 1.61 to 1.77 Å away) move by 0.1 to 0.3 Å inwards.", "At a charge of +2, DD-RSH-CAM leaves a force of 0.7 eV/Å, net of any in the perfect cell, on an atom, so that state might gain up to some tenths of an eV by relaxing.", "In the study in r²SCAN, the last electron at a charge of −2 is bound hardly more deeply, if at all, than one that traps itself in the perfect crystal, which gains perhaps 0.61 eV with its self-interaction avoided. So it may belong or pass to the host, and that charge may not be stable. In our tests on nine oxides of Zn, Cd or main-group metals, DD-RSH-CAM's gap was always wider than the measured one, by 0.7 eV on average. So this gap may be too wide, and levels may lie nearer one edge or both than is given."]}, "run_times": {"this_property": ["Our DFT code, r²SCAN DFPT permittivity and Born charges with their ground state (40 atoms, 24 k-points, further k-points of its own for the field's response): 18 s on 16 vCPUs (AMD EPYC).", "Our DFT code, RPA@r²SCAN dielectric matrix at one q-point with its ground state (40 atoms, 2 k-points, 1,696 empty bands, 150 eV screening cutoff): 1.9 min on 16 vCPUs (Intel Xeon).", "Our DFT code, DD-RSH-CAM single point (40 atoms, 16 k-points): 77 s on 16 vCPUs (AMD EPYC).", "Our DFT code, DD-RSH-CAM's screened stand-in single point with band energies (40 atoms, 16 k-points, bands at 1 k-point): 91 s on 16 vCPUs (AMD EPYC).", "Our DFT code, r²SCAN single point (40 atoms, 24 k-points): 16 s on 4 vCPUs (AMD EPYC).", "Our DFT code, HSE06 single point with band energies (40 atoms, 16 k-points, bands at 1 k-point): 2.4 min on 16 vCPUs (Intel Xeon).", "Our DFT code, r²SCAN single point with band energies (40 atoms, 54 k-points, bands at 4 k-points): 10 s on 16 vCPUs (Intel Xeon).", "Our DFT code, r²SCAN DFPT Γ-point phonons, permittivity and Born charges with their ground state (40 atoms, 24 k-points, further k-points of its own for the field's response): 1.7 min on 16 vCPUs (AMD EPYC).", "pydefect, finite-size charge corrections, 20 runs: 2 to 4 s each on 4 vCPUs, summing to 53 s.", "Its runs, timed or not, include those on the perfect crystal, and the semilocal search for the defect's structures."]}}